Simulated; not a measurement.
{"formula": "Na8GeAs4", "space_group": "Fd-3m", "property": "point defect", "of": {"defect": "Al on Ge's site"}, "method": {"name": "r²SCAN supercell at one k-point, searched from several starting structures in PBEsol, corrected for its size, and set against HSE06's band edges", "program": "VASP 6.6.1, with our DFT code for the band edges and the permittivity, and pydefect 0.10.1 for the correction", "known_error": "Twenty-four acceptors' levels were 0.26 eV from measured ones on average, and mostly too deep, and localised holes were up to 0.8 eV too deep; formation energies were 0.5 eV off for Schottky and Frenkel pairs, nearly all in halides, and a like calculation of neutral oxygen vacancies was 0.8 eV off."}, "notes": ["Charges from +1 to −1 were calculated, in a supercell of 52 atoms whose images lie 9.7 Å apart. There, at one mean-value k-point, away from Γ, VASP relaxed eight defect structures with PBEsol, and then, with r²SCAN, the best at each charge that the defect held. A relaxation stops, often at its first step in the second functional, once it is predicted to gain under 4 meV more in the first or 8 meV in the second, and that gain is counted. One that runs out of steps may have up to 50 meV left. The size correction (after Kumagai and Oba) uses a static permittivity of 10.3, from our DFT code's perturbation theory with r²SCAN. That functional gives this crystal a direct gap of only 0.44 eV, so the permittivity is a rough one, from a coarse k-mesh that avoids the points of high symmetry."], "caution": "Some of these results are doubtful; see the notes after them.", "structure": {"origin_choice": 2, "cell": {"a": 13.732}, "sites": [["Na", "16c", 0, 0, 0], ["Na", "48f", 0.3986, 0.125, 0.125], ["Ge", "8a", 0.125, 0.125, 0.125], ["As", "32e", 0.2304, 0.2304, 0.2304]], "relaxed_in": "r²SCAN", "starting_structure": "a guess, made by putting other elements into another crystal's structure, and relaxing or resizing it with learned potentials"}, "values": {"host_band_gap_eV": 0.71, "stable_charges": [0, -1], "further_charges_may_be_stable": true, "transition_levels": [{"charges": "0/-1", "above_valence_band_eV": 0.66, "below_conduction_band_eV": 0.05, "kind": "hole localised at the defect"}], "formation_energy_with_fermi_level_at_valence_band_top_eV": {"+1": 0.28, "0": 0.15, "-1": 0.8}, "formation_energy_with_fermi_level_in_mid_gap_eV": 0.15, "growth_for_these_energies": {"favours_the_defect": "most", "chemical_potentials_from_elements_at_0_K_eV": {"Al": -1.31, "Ge": -0.62}, "in_equilibrium_with": ["solid Na₃As from the Materials Project", "solid Na₅As₄ from the Materials Project", "solid Na₃AlAs₂ from the Materials Project"]}, "unpaired_electrons": {"0": 1, "-1": 0}}, "ground_state": {"method": "r²SCAN", "program": "our DFT code", "energy_above_hull_meV_per_atom": 0, "magnetic_order": "none"}, "notes_on_the_results": {"notes": ["Aligned by the mean electrostatic potential, HSE06's valence-band top lies 0.22 eV below r²SCAN's, and its conduction-band bottom 0.08 eV above r²SCAN's, whose gap is 0.40 eV with the supercell's settings. Unless it is said below, a deep level stays put while those edges move, so its depth changes by that edge's shift.", "At the level (0/−1) the hole is localised on and around one As (one with 1 Al and 9 Na neighbours). Its energy is taken from the orbital that it empties, in the distorted cell with that orbital filled, since r²SCAN would spread it out, and moves with the valence-band top from r²SCAN to HSE06. It isn't known whether the defect can turn positive, since no starting structure put a second hole into the first one's distortion.", "At a charge of −1, it has 4 As at 2.53 Å and 4 Na at 2.95 to 2.98 Å, where Ge had 4 As at 2.51 Å and 4 Na at 2.97 Å. At a charge of 0 the defect has the localised hole. 47% of its orbital is on one As, with 29% in all on two more As, up to 4.9 Å away. The first As's bond to Al, of 2.54 Å, lengthens by 0.03 Å, and its 9 bonds to Na, of 2.97 to 3.23 Å, change by between −0.02 and +0.10 Å.", "At a charge of +1 it or the atoms near it can rearrange, but the best such structure that was found misses being stable by 0.14 eV where it comes nearest: it has 4 As at 2.46 to 2.50 Å and 2 Na at 2.88 to 2.90 Å, where Ge had 4 As at 2.51 Å and 4 Na at 2.97 Å (of which 2 Na are now 3.25 Å away), and lies 0.4 Å off the site, and 2 As atoms have moved 0.7 Å off their sites, and two As have formed a bond of 2.72 Å.", "The level (0/−1) lies so near the conduction-band bottom that the charge −1 may not be stable. Only the nearest neighbours are listed, so longer bonds may be left out.", "The remaining notes are on the crystal's structure and ground state.", "In r²SCAN, a gap as narrow as this crystal's is often half the real one, or less."]}, "run_times": {"this_property": ["Our DFT code, r²SCAN single point (26 atoms, 16 k-points): 12 s on 4 vCPUs (Intel Xeon).", "Our DFT code, HSE06 single point with band energies (26 atoms, 3×3×3 k-mesh, bands at 1 k-point): 44 s on 32 vCPUs (AMD EPYC).", "Our DFT code, r²SCAN single point with band energies (26 atoms, 3×3×3 k-mesh, bands at 4 k-points): 25 s on 4 vCPUs (Intel Xeon).", "Our DFT code, r²SCAN DFPT permittivity and Born charges with their ground state (26 atoms, 16 k-points): 5.1 min on 16 vCPUs (AMD EPYC).", "Our DFT code, r²SCAN DFPT Γ-point phonons with their ground state (26 atoms, 16 k-points): 27 min on 16 vCPUs (Intel Xeon).", "pydefect, finite-size charge corrections, 10 runs: 1 to 3 s each on 4 vCPUs (AMD EPYC), summing to 22 s.", "Its runs, timed or not, include those on the perfect crystal, and any on an element, but not those behind its hull of competing phases."]}}